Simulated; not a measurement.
{"formula": "Cu3AsO4", "space_group": "P-43m", "property": "shifts of the vibrations at Γ with pressure", "method": {"name": "harmonic modes at Γ, from force constants by perturbation theory in r²SCAN, in cells with 2% less and more volume, with the shape and atoms relaxed", "program": "The DFT code, with our own scripts for the modes and their slopes", "known_error": "In our only test on a metal, Sb, the slope was nearly twice the measured one, while in 14 insulators without moments, half of 62 measured slopes, all under 10 cm⁻¹ per GPa, were met within 0.4."}, "notes": ["A Grüneisen parameter is −d ln ν/d ln V, and a slope is that times the frequency over the bulk modulus, both at zero pressure and 0 K.", "A line whose frequency is imaginary or zero is given no shift.", "In our tests, two codes' Grüneisen parameters differed by up to 0.15 for lines above 170 cm⁻¹, and mostly by up to 0.4 for those from 90 to 150, and none under 90 was compared. For a line near 90 cm⁻¹ that pressure softens fast, they were −5.9 and −4.4.", "A negative frequency is an imaginary one.", "The k-points can move a metal's low modes far: in our tests a denser mesh raised one by half in one metal, and made a large imaginary one real in another.", "The remaining notes are on the crystal's structure and ground state.", "r²SCAN binds monovalent Cu in oxides too weakly against divalent Cu and the metal, by about 0.1 eV for each Cu atom in our test against measurement. So it makes Cu₂O unstable against CuO and Cu, though the real one is stable.", "r²SCAN puts Cu's and Ag's filled d levels too high, so such a compound's gap is typically 0.8 to 1.5 eV too narrow, and can close."], "caution": "Some of these results are doubtful; see the notes after them.", "structure": {"cell": {"a": 4.577}, "sites": [["Cu", "3c", 0, 0.5, 0.5], ["As", "1a", 0, 0, 0], ["O", "4e", 0.2167, 0.2167, 0.2167]], "relaxed_in": "r²SCAN", "starting_structure": "a calculated one from the Open Quantum Materials Database"}, "values": {"highest_mode_slope_cm-1_per_GPa": null, "highest_mode_gruneisen_parameter": null, "least_gruneisen_parameter_of_modes_from_50_cm-1": null, "modes": [{"frequency_cm-1": -100, "symmetry": "T2", "allowed_in": "Raman and infrared", "gruneisen_parameter": null, "slope_cm-1_per_GPa": null, "kinetic_energy_and_motion": "Cu 81%"}, {"frequency_cm-1": 56, "symmetry": "T1", "allowed_in": "neither Raman nor infrared", "gruneisen_parameter": null, "slope_cm-1_per_GPa": null, "kinetic_energy_and_motion": "Cu 89%"}, {"frequency_cm-1": 175, "symmetry": "T2", "allowed_in": "Raman and infrared", "gruneisen_parameter": null, "slope_cm-1_per_GPa": null, "kinetic_energy_and_motion": "Cu 61%, O 20%, As 19%"}, {"frequency_cm-1": 311, "symmetry": "T2", "allowed_in": "Raman and infrared", "gruneisen_parameter": null, "slope_cm-1_per_GPa": null, "kinetic_energy_and_motion": "O 75%, As 24%; bends AsO₄ groups"}, {"frequency_cm-1": 311, "symmetry": "T1", "allowed_in": "neither Raman nor infrared", "gruneisen_parameter": null, "slope_cm-1_per_GPa": null, "kinetic_energy_and_motion": "O 89%; turns AsO₄ groups"}, {"frequency_cm-1": 391, "symmetry": "E", "allowed_in": "Raman", "gruneisen_parameter": null, "slope_cm-1_per_GPa": null, "kinetic_energy_and_motion": "O 100%; bends AsO₄ groups"}, {"frequency_cm-1": 651, "symmetry": "A1", "allowed_in": "Raman", "gruneisen_parameter": null, "slope_cm-1_per_GPa": null, "kinetic_energy_and_motion": "O 100%; stretches As–O symmetrically"}, {"frequency_cm-1": 705, "symmetry": "T2", "allowed_in": "Raman and infrared", "gruneisen_parameter": null, "slope_cm-1_per_GPa": null, "kinetic_energy_and_motion": "O 78%, As 22%; stretches As–O antisymmetrically"}], "bulk_modulus_GPa": 115}, "ground_state": {"method": "r²SCAN", "program": "dft", "energy_above_hull_meV_per_atom": 161, "magnetic_order": "none"}, "notes_on_the_results": {"notes": ["If it's really a metal, free electrons largely hide the infrared lines.", "An imaginary frequency means that in r²SCAN the crystal would distort along that vibration. Moving the atoms along the vibration at 100i cm⁻¹ would lower the space group to R3m or Cmm2, or further, depending on how its components are combined.", "No shift counts as a value, since the structure is unstable as calculated.", "Its harmonic spectrum, by frozen waves, has a mode of 122i cm⁻¹ at M, so the crystal may distort at 0 K, and all of this is for the undistorted structure."]}, "run_times": {"this_property": ["r²SCAN relaxation in a fixed cell, 3 runs (8 atoms, 11×11×11 k-mesh, 3 steps): 8 to 10 s each on 16 vCPUs (AMD EPYC), summing to 27 s.", "r²SCAN DFPT Γ-point phonons with their ground state, 3 runs (8 atoms, 11×11×11 k-mesh): 4.0 to 4.8 min each on 16 vCPUs (AMD EPYC), summing to 13 min.", "Together these used 3.6 vCPU-hours."]}}